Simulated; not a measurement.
{"formula": "CsTmZnTe3", "space_group": "Cmcm", "property": "point defect", "of": {"defect": "Te vacancy", "site": ["Te", "8f", 0, 0.3784, 0.5547]}, "method": {"name": "HSE06 supercell at one k-point, with the atoms held where r²SCAN+rVV10 left them after a search in PBEsol, and corrected for its size", "program": "VASP 6.6.1, with our DFT code for the band gap and the permittivities, and pydefect 0.10.1 for the correction", "known_error": "Seven anion vacancies' levels were 0.5 eV from measured ones on average."}, "notes": ["The remaining notes are on the crystal's structure and ground state.", "Tm is calculated as trivalent, with its 4f electrons held in the core, so their moment and levels are left out. Its PAW file is pslibrary's, regenerated with an added f projector that was set by agreement with VASP.", "Tm's empty 4f level may really lie below the conduction band, and narrow the gap.", "The gap in r²SCAN+rVV10 is typically 20 to 30% too narrow, by our tests.", "With spin–orbit coupling a gap in r²SCAN+rVV10 is usually too narrow, so it needn't be nearer the real one than the gap without.", "The ground state's values with spin–orbit coupling are our DFT code's without it, plus the changes that VASP finds in r²SCAN, since our DFT code can't add it with our PAW files that hold 4f electrons in the core."], "caution": "Some of these results are doubtful; see the notes after them.", "values": {"host_band_gap_eV": 2.09, "stable_charges": [2, 0], "further_charges_may_be_stable": true, "transition_levels": [{"charges": "+2/0", "above_valence_band_eV": 0.77, "below_conduction_band_eV": 1.32}]}, "structure": {"cell": {"a": 4.346, "b": 16.742, "c": 11.509}, "sites": [["Cs", "4c", 0, 0.2549, 0.25], ["Tm", "4a", 0, 0, 0], ["Zn", "4c", 0, 0.5401, 0.25], ["Te", "4c", 0, 0.9419, 0.25], ["Te", "8f", 0, 0.3784, 0.5547]], "relaxed_in": "r²SCAN+rVV10", "starting_structure": "a measured one from the Crystallography Open Database"}, "ground_state": {"method": "r²SCAN+rVV10", "program": "our DFT code", "energy_above_hull_meV_per_atom": 0, "magnetic_order_without_4f_moments": "none"}, "notes_on_the_results": {"notes": ["Charges from +2 to 0 were calculated, in a supercell of 48 atoms whose images lie 10.6 Å apart. There, at one mean-value k-point, away from Γ, VASP relaxed eight defect structures with PBEsol, and then, with r²SCAN+rVV10, the best at each charge that the defect held. A relaxation stops, often at its first step in the second functional, once it is predicted to gain under 4 meV more in the first or 8 meV in the second, and that gain is counted. One that runs out of steps may have up to 50 meV left. The size correction (after Kumagai and Oba) uses a static permittivity of 7.1 to 13.5 by axis. Of two sites it is on the one that is lowest at a charge of +2, by 0.46 eV in PBEsol. Its other charges were started only there, and on another site its levels may differ.", "VASP then ran HSE06 on three of the defect's structures and on the perfect cell, with the atoms held. Those are the states that were stable in r²SCAN or might become so, and the hybrid hasn't tested any other charge. The valence-band top is the perfect cell's highest level, moved by r²SCAN's step from its k-point to the true top, and the gap of 2.1 eV is HSE06's by our DFT code. These values leave out spin–orbit coupling, which narrows the ground state's gap by 0.24 eV. The 4f electrons of Tm are held in the core, so any band edge, level or trapping that they would bring is left out.", "As the Fermi level rises through the gap, the defect's charge seems to go from +2 to 0. (+2/0) lies 0.77 eV above the valence-band top and 1.32 eV below the conduction-band bottom. It takes more than one electron at once, but there the charge +1 lies 0.10 eV higher, so near that a negative U isn't shown. No negative state was found to be stable in the gap.", "Counting from the valence-band top, the study from r²SCAN+rVV10's energies, in the same gap, has (+2/0) at 0.63 eV.", "At a charge of +2, its nearest Zn (at first 2.63 Å away) moves about 0.85 Å outwards, and its 2 nearest Tm (at first 3.04 Å away) move about 0.45 Å outwards. At a charge of 0, its nearest Zn (at first 2.63 Å away) moves about 0.7 Å inwards, and its 2 nearest Tm (at first 3.04 Å away) move about 0.1 Å outwards.", "No run was made at a negative charge, since the search stops where PBEsol shows no level of the defect's own for more electrons, so such a state isn't ruled out.", "The study in r²SCAN has these doubts, which the hybrid hasn't tested. A separate search, for the crystal's doping limits, found this defect lower, with a formation energy at the valence-band top of 5.57 eV at a charge of −2, though perhaps on another site. So a stable charge or a level may be missing or wrong here.", "The remaining notes are on the crystal's structure and ground state.", "The ground state's band edges weren't searched for again with spin–orbit coupling, so its gap with that may be too wide."]}, "run_times": {"this_property": ["Our DFT code, r²SCAN single point, 2 runs (12 atoms): 7 s (24 k-points) and 13 s (120 k-points) on 4 vCPUs (AMD EPYC).", "Our DFT code, r²SCAN single point with band energies (12 atoms, 24 k-points, bands at 49 k-points): 9 s on 16 vCPUs (Intel Xeon).", "Our DFT code, r²SCAN single point with band energies, 2 runs (12 atoms): 7 s (24 k-points, bands at 8 k-points) and 18 s (81 k-points, bands at 4 k-points) on 4 vCPUs.", "Our DFT code, HSE06 single point with band energies (12 atoms, 24 k-points, bands at 1 k-point): 2.1 min on 16 vCPUs (Intel Xeon).", "Our DFT code, r²SCAN DFPT Γ-point phonons, permittivity and Born charges with their ground state (12 atoms, 48 k-points, 768-point k-mesh for the field's response in a reduced basis): 4.2 min on one H100 GPU.", "pydefect, finite-size charge corrections, 9 runs: 2 to 3 s each on 4 vCPUs (AMD EPYC), summing to 21 s.", "Its runs, timed or not, include those on the perfect crystal, and the semilocal search for the defect's structures."]}}